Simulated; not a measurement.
{"series": "Core levels of the products of the adsorption of COS on Ru(0001)", "what_changes": "how the surface is ended", "about": "These values are gathered from the members' own records, and the series may have further members that aren't given here. A pair of members is compared in the methods that have both. The methods disagree on it if two put it in opposite orders, each by more than any stated margin, and it's otherwise too close to tell if one is within that margin. Signs are counted likewise. A percentage is null where the mean size is within the margin. Agreement between methods doesn't show that they're right.", "quantities": [{"quantity": "S 2p3/2 binding energy from the Fermi level, in eV", "methods_and_checks": ["Plane-wave PAW DFT in VASP 6.6.1, as the difference of total energies with and without a core hole, corrected on a surface for the hole's periodic images. Each functional takes the same structure, which r²SCAN+rVV10 in our DFT code relaxed, mostly from a learned potential's proposal. Each element's binding energies are tied to one measured line, so the functionals' agreement on their size shows little, and it's their changes between members that test them. The runs have a frozen core, and on our test molecules r²SCAN's 2p shifts of Al, Si, P and S were on average 6 to 7% larger than all-electron PySCF's, by up to 0.6 eV, and some metals' were off by as large a share or more. A small shift whose initial- and final-state parts nearly cancel can be off by a larger one. A member with unlike atoms of an element gives the sort that its note names. Unless the quantity names an element, that atom can be of another element from one member to the next, as the one that binds comes first. Outside metals each face has its own zero, its vacuum level, so a change of binding energy between faces includes that of their potentials, and spectra wouldn't show it as it stands. Members can differ in their site and coverage, and their own records have the known errors."], "members": [{"member": "bare Ru(0001)", "note": "2p3/2 of S, bonded to 3 Ru of the surface; its sort is unchecked against measurements", "r²SCAN": 161.49, "RPBE": 161.59, "PBEsol": 161.68}, {"member": "Ru(0001), with a full layer of H in fcc hollows", "note": "2p3/2 of S in CHOS, bonded to C, and to 3 Ru of the surface; its sort is unchecked against measurements", "r²SCAN": 162.2, "RPBE": 162.27, "PBEsol": 162.36}, {"member": "Ru(0001), with a quarter layer of O in hcp hollows (2×2)", "note": "2p3/2 of S, bonded to 3 Ru of the surface; its sort is unchecked against measurements", "r²SCAN": 161.38, "RPBE": 161.5, "PBEsol": 161.62}], "agreement": {"margin": 0.1, "all methods": {"on_each_member's_sign": {"agree": 3, "disagree": 0}, "on_each_pair's_order": {"agree": 2, "disagree": 0, "too_close_to_tell": 1}}, "RPBE against r²SCAN": {"on_each_member's_sign": {"agree": 3, "disagree": 0}, "on_each_pair's_order": {"agree": 2, "disagree": 0, "too_close_to_tell": 1}, "mean_difference": 0.0967, "mean_absolute_difference_as_percent_of_the_mean_size": 0.1, "mean_absolute_difference_in_changes_between_members_as_percent_of_their_mean_size": 6.1}, "PBEsol against r²SCAN": {"on_each_member's_sign": {"agree": 3, "disagree": 0}, "on_each_pair's_order": {"agree": 2, "disagree": 0, "too_close_to_tell": 1}, "mean_difference": 0.197, "mean_absolute_difference_as_percent_of_the_mean_size": 0.1, "mean_absolute_difference_in_changes_between_members_as_percent_of_their_mean_size": 9.8}}}, {"quantity": "shift from free COS's S bonded to C, in eV", "methods_and_checks": ["Plane-wave PAW DFT in VASP 6.6.1, as the difference of total energies with and without a core hole, corrected on a surface for the hole's periodic images. Each functional takes the same structure, which r²SCAN+rVV10 in our DFT code relaxed, mostly from a learned potential's proposal. Each element's binding energies are tied to one measured line, so the functionals' agreement on their size shows little, and it's their changes between members that test them. The runs have a frozen core, and on our test molecules r²SCAN's 2p shifts of Al, Si, P and S were on average 6 to 7% larger than all-electron PySCF's, by up to 0.6 eV, and some metals' were off by as large a share or more. A small shift whose initial- and final-state parts nearly cancel can be off by a larger one. A member with unlike atoms of an element gives the sort that its note names. Unless the quantity names an element, that atom can be of another element from one member to the next, as the one that binds comes first. Outside metals each face has its own zero, its vacuum level, so a change of binding energy between faces includes that of their potentials, and spectra wouldn't show it as it stands. Members can differ in their site and coverage, and their own records have the known errors."], "members": [{"member": "bare Ru(0001)", "note": "2p3/2 of S, bonded to 3 Ru of the surface; counted from free COS's S bonded to C; its sort is unchecked against measurements", "r²SCAN": -4.15, "RPBE": -4.12, "PBEsol": -3.84}, {"member": "Ru(0001), with a full layer of H in fcc hollows", "note": "2p3/2 of S in CHOS, bonded to C, and to 3 Ru of the surface; counted from free COS's S bonded to C; its sort is unchecked against measurements", "r²SCAN": -3.48, "RPBE": -3.47, "PBEsol": -3.32}, {"member": "Ru(0001), with a quarter layer of O in hcp hollows (2×2)", "note": "2p3/2 of S, bonded to 3 Ru of the surface; counted from free COS's S bonded to C; its sort is unchecked against measurements", "r²SCAN": -4.1, "RPBE": -4.05, "PBEsol": -3.78}], "agreement": {"margin": 0.1, "all methods": {"on_each_member's_sign": {"agree": 3, "disagree": 0}, "on_each_pair's_order": {"agree": 2, "disagree": 0, "too_close_to_tell": 1}}, "RPBE against r²SCAN": {"on_each_member's_sign": {"agree": 3, "disagree": 0}, "on_each_pair's_order": {"agree": 2, "disagree": 0, "too_close_to_tell": 1}, "mean_difference": 0.03, "mean_absolute_difference_as_percent_of_the_mean_size": 0.8, "mean_absolute_difference_in_changes_between_members_as_percent_of_their_mean_size": 6.0}, "PBEsol against r²SCAN": {"on_each_member's_sign": {"agree": 3, "disagree": 0}, "on_each_pair's_order": {"agree": 2, "disagree": 0, "too_close_to_tell": 1}, "mean_difference": 0.263, "mean_absolute_difference_as_percent_of_the_mean_size": 6.7, "mean_absolute_difference_in_changes_between_members_as_percent_of_their_mean_size": 23.9}}}, {"quantity": "C 1s binding energy from the Fermi level, in eV", "methods_and_checks": ["Plane-wave PAW DFT in VASP 6.6.1, as the difference of total energies with and without a core hole, corrected on a surface for the hole's periodic images. Each functional takes the same structure, which r²SCAN+rVV10 in our DFT code relaxed, mostly from a learned potential's proposal. Each element's binding energies are tied to one measured line, so the functionals' agreement on their size shows little, and it's their changes between members that test them. The runs have a frozen core, and on our test molecules r²SCAN's 2p shifts of Al, Si, P and S were on average 6 to 7% larger than all-electron PySCF's, by up to 0.6 eV, and some metals' were off by as large a share or more. A small shift whose initial- and final-state parts nearly cancel can be off by a larger one. A member with unlike atoms of an element gives the sort that its note names. Unless the quantity names an element, that atom can be of another element from one member to the next, as the one that binds comes first. Outside metals each face has its own zero, its vacuum level, so a change of binding energy between faces includes that of their potentials, and spectra wouldn't show it as it stands. Members can differ in their site and coverage, and their own records have the known errors."], "members": [{"member": "bare Ru(0001)", "note": "1s of C in CO, bonded to O, and to Ru of the surface; its sort is unchecked against measurements", "r²SCAN": 285.59, "RPBE": 285.44, "PBEsol": 285.64}, {"member": "Ru(0001), with a full layer of H in fcc hollows", "note": "1s of C in CHOS, bonded to H, O and S; its sort is unchecked against measurements", "r²SCAN": 286.13, "RPBE": 285.94, "PBEsol": 286.06}, {"member": "Ru(0001), with a quarter layer of O in hcp hollows (2×2)", "note": "1s of C in CO, bonded to O, and to Ru of the surface; its sort is unchecked against measurements", "r²SCAN": 285.58, "RPBE": 285.44, "PBEsol": 285.65}], "agreement": {"margin": 0.1, "all methods": {"on_each_member's_sign": {"agree": 3, "disagree": 0}, "on_each_pair's_order": {"agree": 2, "disagree": 0, "too_close_to_tell": 1}}, "RPBE against r²SCAN": {"on_each_member's_sign": {"agree": 3, "disagree": 0}, "on_each_pair's_order": {"agree": 2, "disagree": 0, "too_close_to_tell": 1}, "mean_difference": -0.16, "mean_absolute_difference_as_percent_of_the_mean_size": 0.1, "mean_absolute_difference_in_changes_between_members_as_percent_of_their_mean_size": 9.1}, "PBEsol against r²SCAN": {"on_each_member's_sign": {"agree": 3, "disagree": 0}, "on_each_pair's_order": {"agree": 2, "disagree": 0, "too_close_to_tell": 1}, "mean_difference": 0.0167, "mean_absolute_difference_as_percent_of_the_mean_size": 0.0, "mean_absolute_difference_in_changes_between_members_as_percent_of_their_mean_size": 25.5}}}, {"quantity": "shift from free COS's C bonded to O and S, in eV", "methods_and_checks": ["Plane-wave PAW DFT in VASP 6.6.1, as the difference of total energies with and without a core hole, corrected on a surface for the hole's periodic images. Each functional takes the same structure, which r²SCAN+rVV10 in our DFT code relaxed, mostly from a learned potential's proposal. Each element's binding energies are tied to one measured line, so the functionals' agreement on their size shows little, and it's their changes between members that test them. The runs have a frozen core, and on our test molecules r²SCAN's 2p shifts of Al, Si, P and S were on average 6 to 7% larger than all-electron PySCF's, by up to 0.6 eV, and some metals' were off by as large a share or more. A small shift whose initial- and final-state parts nearly cancel can be off by a larger one. A member with unlike atoms of an element gives the sort that its note names. Unless the quantity names an element, that atom can be of another element from one member to the next, as the one that binds comes first. Outside metals each face has its own zero, its vacuum level, so a change of binding energy between faces includes that of their potentials, and spectra wouldn't show it as it stands. Members can differ in their site and coverage, and their own records have the known errors."], "members": [{"member": "bare Ru(0001)", "note": "1s of C in CO, bonded to O, and to Ru of the surface; counted from free COS's C bonded to O and S; its sort is unchecked against measurements", "r²SCAN": -4.76, "RPBE": -4.72, "PBEsol": -4.41}, {"member": "Ru(0001), with a full layer of H in fcc hollows", "note": "1s of C in CHOS, bonded to H, O and S; counted from free COS's C bonded to O and S; its sort is unchecked against measurements", "r²SCAN": -4.27, "RPBE": -4.26, "PBEsol": -4.14}, {"member": "Ru(0001), with a quarter layer of O in hcp hollows (2×2)", "note": "1s of C in CO, bonded to O, and to Ru of the surface; counted from free COS's C bonded to O and S; its sort is unchecked against measurements", "r²SCAN": -4.61, "RPBE": -4.57, "PBEsol": -4.28}], "agreement": {"margin": 0.1, "all methods": {"on_each_member's_sign": {"agree": 3, "disagree": 0}, "on_each_pair's_order": {"agree": 3, "disagree": 0}}, "RPBE against r²SCAN": {"on_each_member's_sign": {"agree": 3, "disagree": 0}, "on_each_pair's_order": {"agree": 3, "disagree": 0}, "mean_difference": 0.03, "mean_absolute_difference_as_percent_of_the_mean_size": 0.7, "mean_absolute_difference_in_changes_between_members_as_percent_of_their_mean_size": 6.1}, "PBEsol against r²SCAN": {"on_each_member's_sign": {"agree": 3, "disagree": 0}, "on_each_pair's_order": {"agree": 3, "disagree": 0}, "mean_difference": 0.27, "mean_absolute_difference_as_percent_of_the_mean_size": 5.9, "mean_absolute_difference_in_changes_between_members_as_percent_of_their_mean_size": 44.9}}}, {"quantity": "O 1s binding energy from the Fermi level, in eV", "methods_and_checks": ["Plane-wave PAW DFT in VASP 6.6.1, as the difference of total energies with and without a core hole, corrected on a surface for the hole's periodic images. Each functional takes the same structure, which r²SCAN+rVV10 in our DFT code relaxed, mostly from a learned potential's proposal. Each element's binding energies are tied to one measured line, so the functionals' agreement on their size shows little, and it's their changes between members that test them. The runs have a frozen core, and on our test molecules r²SCAN's 2p shifts of Al, Si, P and S were on average 6 to 7% larger than all-electron PySCF's, by up to 0.6 eV, and some metals' were off by as large a share or more. A small shift whose initial- and final-state parts nearly cancel can be off by a larger one. A member with unlike atoms of an element gives the sort that its note names. Unless the quantity names an element, that atom can be of another element from one member to the next, as the one that binds comes first. Outside metals each face has its own zero, its vacuum level, so a change of binding energy between faces includes that of their potentials, and spectra wouldn't show it as it stands. Members can differ in their site and coverage, and their own records have the known errors."], "members": [{"member": "bare Ru(0001)", "note": "1s of O in CO, bonded to C; its sort is unchecked against measurements", "r²SCAN": 531.72, "RPBE": 531.7, "PBEsol": 531.76}, {"member": "Ru(0001), with a full layer of H in fcc hollows", "note": "1s of O in CHOS, bonded to C; its own record has a doubt; its sort is unchecked against measurements", "r²SCAN": 531.31, "RPBE": 531.26, "PBEsol": 531.33}, {"member": "Ru(0001), with a quarter layer of O in hcp hollows (2×2)", "note": "1s of O in CO, bonded to C; its sort is unchecked against measurements", "r²SCAN": 531.85, "RPBE": 531.83, "PBEsol": 531.89}], "agreement": {"margin": 0.1, "all methods": {"on_each_member's_sign": {"agree": 3, "disagree": 0}, "on_each_pair's_order": {"agree": 3, "disagree": 0}}, "RPBE against r²SCAN": {"on_each_member's_sign": {"agree": 3, "disagree": 0}, "on_each_pair's_order": {"agree": 3, "disagree": 0}, "mean_difference": -0.03, "mean_absolute_difference_as_percent_of_the_mean_size": 0.0, "mean_absolute_difference_in_changes_between_members_as_percent_of_their_mean_size": 5.6}, "PBEsol against r²SCAN": {"on_each_member's_sign": {"agree": 3, "disagree": 0}, "on_each_pair's_order": {"agree": 3, "disagree": 0}, "mean_difference": 0.0333, "mean_absolute_difference_as_percent_of_the_mean_size": 0.0, "mean_absolute_difference_in_changes_between_members_as_percent_of_their_mean_size": 3.7}}}, {"quantity": "shift from free COS's O bonded to C, in eV", "methods_and_checks": ["Plane-wave PAW DFT in VASP 6.6.1, as the difference of total energies with and without a core hole, corrected on a surface for the hole's periodic images. Each functional takes the same structure, which r²SCAN+rVV10 in our DFT code relaxed, mostly from a learned potential's proposal. Each element's binding energies are tied to one measured line, so the functionals' agreement on their size shows little, and it's their changes between members that test them. The runs have a frozen core, and on our test molecules r²SCAN's 2p shifts of Al, Si, P and S were on average 6 to 7% larger than all-electron PySCF's, by up to 0.6 eV, and some metals' were off by as large a share or more. A small shift whose initial- and final-state parts nearly cancel can be off by a larger one. A member with unlike atoms of an element gives the sort that its note names. Unless the quantity names an element, that atom can be of another element from one member to the next, as the one that binds comes first. Outside metals each face has its own zero, its vacuum level, so a change of binding energy between faces includes that of their potentials, and spectra wouldn't show it as it stands. Members can differ in their site and coverage, and their own records have the known errors."], "members": [{"member": "bare Ru(0001)", "note": "1s of O in CO, bonded to C; counted from free COS's O bonded to C; its sort is unchecked against measurements", "r²SCAN": -3.66, "RPBE": -3.71, "PBEsol": -3.48}, {"member": "Ru(0001), with a full layer of H in fcc hollows", "note": "1s of O in CHOS, bonded to C; counted from free COS's O bonded to C; its own record has a doubt; its sort is unchecked against measurements", "r²SCAN": -4.11, "RPBE": -4.17, "PBEsol": -4.05}, {"member": "Ru(0001), with a quarter layer of O in hcp hollows (2×2)", "note": "1s of O in CO, bonded to C; counted from free COS's O bonded to C; its sort is unchecked against measurements", "r²SCAN": -3.37, "RPBE": -3.43, "PBEsol": -3.22}], "agreement": {"margin": 0.1, "all methods": {"on_each_member's_sign": {"agree": 3, "disagree": 0}, "on_each_pair's_order": {"agree": 3, "disagree": 0}}, "RPBE against r²SCAN": {"on_each_member's_sign": {"agree": 3, "disagree": 0}, "on_each_pair's_order": {"agree": 3, "disagree": 0}, "mean_difference": -0.0567, "mean_absolute_difference_as_percent_of_the_mean_size": 1.5, "mean_absolute_difference_in_changes_between_members_as_percent_of_their_mean_size": 1.4}, "PBEsol against r²SCAN": {"on_each_member's_sign": {"agree": 3, "disagree": 0}, "on_each_pair's_order": {"agree": 3, "disagree": 0}, "mean_difference": 0.13, "mean_absolute_difference_as_percent_of_the_mean_size": 3.5, "mean_absolute_difference_in_changes_between_members_as_percent_of_their_mean_size": 16.2}}}, {"quantity": "shift from the substrate's own line, of a surface atom that the species has changed, in eV", "methods_and_checks": ["Plane-wave PAW DFT in VASP 6.6.1, as the difference of total energies with and without a core hole, corrected on a surface for the hole's periodic images. Each functional takes the same structure, which r²SCAN+rVV10 in our DFT code relaxed, mostly from a learned potential's proposal. Each element's binding energies are tied to one measured line, so the functionals' agreement on their size shows little, and it's their changes between members that test them. The runs have a frozen core, and on our test molecules r²SCAN's 2p shifts of Al, Si, P and S were on average 6 to 7% larger than all-electron PySCF's, by up to 0.6 eV, and some metals' were off by as large a share or more. A small shift whose initial- and final-state parts nearly cancel can be off by a larger one. A member with unlike atoms of an element gives the sort that its note names. Unless the quantity names an element, that atom can be of another element from one member to the next, as the one that binds comes first. Outside metals each face has its own zero, its vacuum level, so a change of binding energy between faces includes that of their potentials, and spectra wouldn't show it as it stands. Members can differ in their site and coverage, and their own records have the known errors."], "members": [{"member": "bare Ru(0001)", "note": "3d5/2 of surface Ru bonded to 9 Ru, and to C of the species; its sort is unchecked against measurements", "r²SCAN": -0.06, "RPBE": -0.07, "PBEsol": -0.09}, {"member": "Ru(0001), with a full layer of H in fcc hollows", "note": "3d5/2 of surface Ru bonded to 2 H and 9 Ru, and to S of the species; its sort is unchecked against measurements", "r²SCAN": -0.07, "RPBE": -0.06, "PBEsol": -0.08}, {"member": "Ru(0001), with a quarter layer of O in hcp hollows (2×2)", "note": "3d5/2 of surface Ru bonded to 9 Ru, and to C of the species; its sort is unchecked against measurements", "r²SCAN": -0.26, "RPBE": -0.23, "PBEsol": -0.25}], "agreement": {"margin": 0.1, "all methods": {"on_each_member's_sign": {"agree": 1, "disagree": 0, "too_close_to_tell": 2}, "on_each_pair's_order": {"agree": 2, "disagree": 0, "too_close_to_tell": 1}}, "RPBE against r²SCAN": {"on_each_member's_sign": {"agree": 1, "disagree": 0, "too_close_to_tell": 2}, "on_each_pair's_order": {"agree": 2, "disagree": 0, "too_close_to_tell": 1}, "mean_difference": 0.01, "mean_absolute_difference_as_percent_of_the_mean_size": 12.8, "mean_absolute_difference_in_changes_between_members_as_percent_of_their_mean_size": 20.0}, "PBEsol against r²SCAN": {"on_each_member's_sign": {"agree": 1, "disagree": 0, "too_close_to_tell": 2}, "on_each_pair's_order": {"agree": 2, "disagree": 0, "too_close_to_tell": 1}, "mean_difference": -0.01, "mean_absolute_difference_as_percent_of_the_mean_size": 12.8, "mean_absolute_difference_in_changes_between_members_as_percent_of_their_mean_size": 20.0}}}]}